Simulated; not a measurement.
{"formula": "YHf2Ru3", "space_group": "P4/mmm", "property": "optical response and colour of a metal", "method": {"name": "r²SCAN", "program": "dft", "known_error": "In our tests on 21 metals, its reflectance near 633 nm missed the measured one by 4 percentage points in the median, but by 19 to 28 in copper, TiN and AuAl₂, and in an earlier test by 38 in VN."}, "notes": ["The spectrum is that of independent particles, without local fields or spin–orbit coupling. The free electrons' damping isn't calculated, but taken as 0.1 eV. The transitions between bands are smeared by 0.1 eV, and their lifetimes, which would smooth peaks and dips, are left out.", "A reflectance is a flat surface's at normal incidence, and the colour is that of its mirror reflection in daylight. They and ε are means over polarisations. The film is free-standing and has that mean ε, and the sunlight is AM1.5G. The sphere is far smaller than the wavelength, and a value for a range is a mean over photon energy. The dip is the lowest clear local minimum from 390 to 750 nm, and its place is only rough.", "The lowest plasmon is taken as the first energy at which ε₁ rises through zero with an ε₂ under 2, or under 5 if that zero is sharp. The strongest peak of energy loss can lie far higher. Over 8 eV ε₁ often grazes zero, so the plasmon can be many eV wide, and another zero could have counted. Its energy hasn't been tested against measurement."], "structure": {"cell": {"a": 3.266, "c": 9.955}, "sites": [["Y", "1a", 0, 0, 0], ["Hf", "2g", 0, 0, 0.3365], ["Ru", "1d", 0.5, 0.5, 0.5], ["Ru", "2h", 0.5, 0.5, 0.1849]], "relaxed_in": "r²SCAN", "starting_structure": "a calculated one from the Alexandria database"}, "values": {"unscreened_plasma_energy_of_free_electrons_eV": 5.21, "least_unscreened_plasma_energy_over_polarisations_eV": 5.09, "polarisation_of_plasmon_and_onset": "none, as they are those of the mean ε", "lowest_plasmon_eV": 12.23, "interband_onset_eV": null, "reflectance_percent": {"450 nm": 42, "550 nm": 48, "633 nm": 53, "650 nm": 54}, "permittivity_at_633_nm": {"ε1": 1.2, "ε2": 20}, "dip_in_reflectance": {"wavelength_nm": 430, "reflectance_percent": 41}, "interband_ε2": {"0.5 eV": 26, "0.75 eV": 11, "1 eV": 11, "1.25 eV": 19, "1.5 eV": 25, "2 eV": 19, "3 eV": 13, "5 eV": 12}, "colour_CIELAB": {"L*": 75, "a*": 2, "b*": 7, "C*": 7}, "sunlight_absorbed_by_an_opaque_piece_percent": 47, "daylight_through_a_10_nm_film_percent": 27, "width_of_hyperbolic_range_eV": 0.0, "absorption_of_a_small_sphere_in_water_um2_per_um3": {"400 to 700 nm": 13, "700 to 1350 nm": 5.6}, "mean_interband_ε2_from_800_to_2500_nm": 17}, "ground_state": {"method": "r²SCAN", "program": "dft", "energy_above_hull_meV_per_atom": 0, "magnetic_order": "none"}, "notes_on_the_results": {"notes": ["The free electrons' plasma energy is 5.21 eV (5.3 across c and 5.1 along c). The mean ε₁ first rises through zero at 1.01 eV, but with an ε₂ of 14 that is too damped to count as a plasmon. The lowest zero that is sharp, or has little loss, is the plasmon at 12.23 eV.", "Up to 8 eV, the mean ε₂ of the transitions between bands has local peaks of 27 at 1.6 eV, 21 at 4.3 eV and 11 at 6.5 eV. It is already over 1 at 0.3 eV, the lowest energy that is looked at, so no onset is given. A clear window, in which it stays under 1 just above the plasmon, is looked for only where the plasmon lies under 5 eV.", "At 633 nm, by axis, ε is 2.0 + 22i across c and −0.30 + 18i along c.", "Between 0.5 and 5 eV, a small sphere of it in water absorbs with its most prominent peak at 1.00 eV, where its cross-section for each volume is 7.8 μm² per μm³ and ε is −3.4 + 12i for the polarisation that absorbs most. By 5 eV that cross-section has risen further, to 44. The sphere's plasmon needs ε₁ near −3.5 and a small ε₂.", "From 1.75 eV to 1.98 eV, ε₁ is negative for one polarisation and positive for another, and that is the widest of several such stretches. But to count as hyperbolic it has to be larger in size than ε₂ in both, and no such range is 0.05 eV wide. Within that stretch it comes nearest at 1.88 eV, where ε is 2.5 + 23i across c and −0.83 + 20i along c."]}, "run_times": {"this_property": ["r²SCAN single point with independent-particle optics (6 atoms, 588 k-points, 62 empty bands, k·p interpolation between the k-points): 22 min on 4 vCPUs (Intel Xeon Platinum 8488C)."]}}